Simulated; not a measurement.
{"formula": "Sn3(BF4)F5", "space_group": "P2_1/c", "property": "effective masses", "method": {"name": "r²SCAN+rVV10 without spin–orbit coupling or phonons, as the bare bands' conductivity masses, averaged over each edge's carriers at 300 K", "program": "The DFT code and BoltzTraP2 26.3.1", "known_error": "We have no test on bands as narrow as its holes', whose masses depend strongly on the functional, and whose real carriers often hop as small polarons, while in our tests the electrons' masses of 12 semiconductors were 8% off HSE06's."}, "notes": ["The layers lie in the bc plane.", "A carrier's mass is the harmonic mean over directions.", "The distance to the next band is the least at one k-point, among the states within 0.1 eV of the edge.", "Spin–orbit coupling on its heavy atoms can change the masses markedly.", "Coordinates of k are in the reciprocal axes of the conventional cell.", "The remaining notes are on the crystal's structure and ground state.", "The gap of a halide in r²SCAN+rVV10 is typically 25 to 35% too narrow, by our tests."], "caution": "Some of these results are doubtful; see the notes after them.", "structure": {"cell": {"a": 9.929, "b": 7.467, "c": 10.668, "beta": 98.03}, "sites": [["Sn", "4e", 0.0555, 0.1576, 0.1805], ["Sn", "4e", 0.2132, 0.6371, 0.0604], ["Sn", "4e", 0.3228, 0.1094, 0.9415], ["B", "4e", 0.4154, 0.5936, 0.8038], ["F", "4e", 0.0489, 0.6115, 0.9066], ["F", "4e", 0.0699, 0.7317, 0.1732], ["F", "4e", 0.18, 0.1249, 0.773], ["F", "4e", 0.1708, 0.5895, 0.4753], ["F", "4e", 0.1872, 0.2742, 0.0176], ["F", "4e", 0.3888, 0.0556, 0.3769], ["F", "4e", 0.3606, 0.5604, 0.6766], ["F", "4e", 0.3479, 0.7434, 0.8458], ["F", "4e", 0.4467, 0.1272, 0.6868]], "relaxed_in": "r²SCAN+rVV10", "starting_structure": "a measured one from the Crystallography Open Database"}, "values": {"electron_mass_mₑ": 2.1, "electron_masses_by_direction_mₑ": {"along [101]": 1.4, "along b": 2.1, "at 3° from [10−1]": 4.0}, "electron_mass_within_layers_mₑ": 2.2, "electron_density_of_states_mass_mₑ": 5.1, "effective_density_of_conduction_states_at_300_K_per_cm3": 2.9e+20, "conduction_bottom_at": "zone-boundary point k = (0.5, 0, 0)", "distance_to_the_next_conduction_band_eV": 0.0, "hole_mass_mₑ": 5.0, "hole_masses_by_direction_mₑ": {"at 2° from the normal to the bc plane": 2.4, "along b": 8.4, "at 2° from c": 16}, "hole_mass_within_layers_mₑ": 11, "hole_density_of_states_mass_mₑ": 7.9, "effective_density_of_valence_states_at_300_K_per_cm3": 5.6e+20, "valence_top_at": "near k = (0.5, 0.42, 0)", "distance_to_the_next_valence_band_eV": 0.0}, "ground_state": {"method": "r²SCAN+rVV10", "program": "dft", "energy_above_hull_meV_per_atom": 0, "magnetic_order": "none"}, "notes_on_the_results": {"notes": ["HSE06 puts the conduction bottom near k = (0.09, 0.44, −0.12), so the electrons' masses may differ from these.", "The remaining notes are on the crystal's structure and ground state.", "The crystal's relaxation moved far from the starting structure.", "Its volume ends 7% smaller and its cell's a ends 8% shorter than in the measured structure from which it began. The calculation leaves out thermal and zero-point expansion."]}, "run_times": {"this_property": ["r²SCAN+rVV10 single point with band energies, 7 runs (52 atoms, 18 k-points): from 11 s (bands at 1 k-point) to 2.5 min (bands at 320 k-points) on 16 vCPUs (AMD EPYC), summing to 10 min.", "BoltzTraP2, band interpolation and Boltzmann transport (52 atoms, 12 bands, 557 irreducible k-points): 17 s on 4 vCPUs (AMD EPYC).", "Together these used 2.8 vCPU-hours."]}}